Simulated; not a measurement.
{"formula": "Cd4As2Br3", "space_group": "Pa-3", "property": "a calculation that gave no result", "of": "relaxed structure and ground state", "method": {"name": "HSE06", "program": "VASP 6.6.1", "in_general": "The crystal is relaxed with density functional theory in VASP, a plane-wave PAW code, using HSE06, a hybrid functional with a quarter of exact exchange at short range, with spin. DFT starts from a learned potential's guess (PET-MAD or PET-OMat) where that lies near the starting structure, and from the starting structure too where the guess goes far. A few collinear magnetic orders are tried wherever a moment survives, and the relaxation keeps the starting symmetry unless such an order lowers it. All this is at 0 K, for perfectly ordered crystals, without zero-point energy, spin–orbit coupling, a Hubbard U or long-range dispersion forces. VASP gives the energies, forces and stresses, and our own optimiser moves the atoms and the cell, with the stress corrected for the finite cutoff."}, "notes": ["Its times may leave out other runs that it had begun."], "structure": {"relaxed_in": null, "starting_structure": "a measured one from the Crystallography Open Database", "before_relaxation": {"space_group": "Pa-3", "cell": {"a": 12.625}, "sites": [["Cd", "8c", 0.2197, 0.2197, 0.2197], ["Cd", "24d", 0.0124, 0.7491, 0.4737], ["As", "8c", 0.1024, 0.1024, 0.1024], ["As", "8c", 0.4452, 0.4452, 0.4452], ["Br", "24d", 0.0683, 0.738, 0.6875]]}}, "notes_on_the_results": {"notes": ["The cell is over our size limit for HSE06 in VASP, which counts its volume, electrons and k-points."]}, "run_times": {"this_calculation": ["The learned potential PET-MAD, first guess at the structure, which DFT may not use (72 atoms): 17 s on 4 vCPUs (AMD EPYC).", "VASP, r²SCAN single point, 2 runs (72 atoms): 28 min (4 k-points, spin-polarised, light settings) and 31 min (3×3×3 k-mesh) on 16 vCPUs (AMD EPYC).", "The learned potential PET-OMat, finite-difference Hessian to precondition DFT's relaxation (72 atoms): 14 s on 4 vCPUs (AMD EPYC).", "VASP, r²SCAN relaxation (72 atoms, 4 k-points, 5 steps): 77 min on 16 vCPUs (Intel Xeon).", "Together these used 36 vCPU-hours."]}}